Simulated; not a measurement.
{"formula": "Ca(PF6)F", "space_group": "P-1", "property": "large polarons", "method": {"name": "r²SCAN, by Fröhlich's model and Feynman's solution of it, from the band masses, the Born charges and the vibrations at Γ", "program": "dft", "known_error": "In our tests on six simple semiconductors and halides, the electrons' coupling lay within 20% of the value that follows from measurements in five (listed by Devreese, arXiv:cond-mat/0004497) and was half of it in CuCl (whose measured phonon we took from memory), and holes, edges of d or f bands and compounds of Pb, Bi or Po weren't tested."}, "notes": ["Masses are in electron masses, at the polar phonons' energy from each band edge, and α is the Fröhlich coupling. The model leaves out short-range forces, which can trap a carrier whatever its α.", "Here k is in the reciprocal vectors of the cell that is given.", "The remaining notes are on the crystal's structure and ground state.", "The gap of a halide in r²SCAN is typically 25 to 35% too narrow, by our tests."], "caution": "Some of these results are doubtful; see the notes after them.", "values": {"electron_frohlich_coupling": 4.49, "electron_polaron_binding_meV": 251, "electron_polaron_mass_m_e": 2.0, "hole_frohlich_coupling": 37.1, "hole_polaron_binding_meV": null, "hole_polaron_mass_m_e": null, "mean_longitudinal_polar_phonon_meV": 52}, "structure": {"cell": {"a": 4.449, "b": 7.227, "c": 6.987, "alpha": 75.19, "beta": 85.89, "gamma": 77.79}, "sites": [["Ca", "2i", 0.2188, 0.161, 0.3294], ["P", "2i", 0.3238, 0.3138, 0.8095], ["F", "2i", 0.0755, 0.1964, 0.9332], ["F", "2i", 0.0863, 0.5197, 0.8053], ["F", "2i", 0.1819, 0.3076, 0.6035], ["F", "2i", 0.267, 0.9003, 0.5957], ["F", "2i", 0.4296, 0.5692, 0.3066], ["F", "2i", 0.4404, 0.8918, 0.1903], ["F", "2i", 0.458, 0.3138, 0.0201]], "relaxed_in": "r²SCAN", "starting_structure": "a guess, made by putting other elements into another crystal's structure, and relaxing or resizing it with learned potentials"}, "ground_state": {"method": "r²SCAN", "program": "dft", "energy_above_hull_meV_per_atom": 0, "magnetic_order": "none"}, "notes_on_the_results": {"notes": ["ε∞ is 2.02 and ε₀ is 5.75, and 1/ε∞ − 1/ε₀, as a mean over directions, is 0.322. The longitudinal polar modes that screen most lie between 20 and 116 meV. One mean stands for them only roughly.", "Electrons, at Γ: the conductivity mass is 0.66, and α uses ⟨√m⟩² = 0.66. Summed over the polar modes, α is 4.49, and with a mean phonon of 52 meV the length √(ħ/2mω) is 10.5 Å. The polaron is bound by 251 meV, and its mass is 2.0.", "Holes, at the zone-boundary point k = (0, 0, 0.5): the conductivity mass is 25, and α uses ⟨√m⟩² = 46. Summed over the polar modes, α is 37.12, and with a mean phonon of 53 meV the length √(ħ/2mω) is 1.2 Å. The polaron is bound by 7940 meV, and its mass is 6800000. With the band's anisotropy, the coupling is taken to add to the polaron's mass as α = 60.68 would in a round band. By direction and band, the masses run from about 9.7 to 310 or more, so one mass stands for them only roughly. The polaron's binding and mass count as no value, since so strongly coupled a carrier may well trap itself and hop, which a large polaron's model doesn't describe."]}, "run_times": {"this_property": ["r²SCAN DFPT Γ-point phonons, permittivity and Born charges with their ground state (18 atoms, 45 k-points, further k-points of its own for the field's response): 40 s on 16 vCPUs (AMD EPYC).", "r²SCAN single point with band energies, 2 runs (18 atoms, 45 k-points, bands at 189 k-points): 11 to 13 s each on 16 vCPUs (AMD EPYC).", "Together these used 17 vCPU-minutes."]}}